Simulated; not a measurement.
{"formula": "CaBiVO5", "space_group": "P2_1/c", "property": "refractive index and optical absorption", "method": {"name": "r²SCAN by independent particles, moved to HSE06's gap, without excitons, local fields, phonons or spin–orbit coupling", "program": "dft", "known_error": "In our tests on 54 crystals with direct gaps over 1.2 eV, it missed the refractive index measured below the gap by 3% on average, while Abbe numbers were about a quarter too high, and absorption near the edge was often only half the measured."}, "notes": ["If p, d or f levels of Bi form a band edge, spin–orbit coupling mixes them, which can brighten a weak or forbidden transition, though not one that parity forbids, and can shrink the spread between polarisations.", "The onsets share the error of HSE06's gap. In our tests on 35 oxides of early transition metals to which it gave over 4 eV, HSE06's gap was always wider than the measured one, mostly an edge of absorption, by 1.0 eV on average.", "Coordinates of k are in the reciprocal axes of the conventional cell.", "The remaining notes are on the crystal's structure and ground state.", "With spin–orbit coupling a gap in r²SCAN is usually too narrow, so it needn't be nearer the real one than the gap without."], "caution": "Some of these results are doubtful; see the notes after them.", "values": {"refractive_index_at_long_wavelengths": 2.0, "electronic_permittivity": 4.0, "refractive_index_at_589_nm": 2.06, "refractive_index_at_589_nm_by_polarisation": {"nearly perpendicular to the bc plane": 2.02, "at 6° from c": 2.07, "along b": 2.09}, "birefringence_at_long_wavelengths": 0.057, "birefringence_at_589_nm": 0.07, "abbe_number": 24, "onset_of_direct_absorption_at_1_per_μm_eV": 4.52, "onset_above_band_gap_eV": 0.01, "onset_of_direct_absorption_at_10_per_μm_eV": 4.59, "direct_absorption_at_589_nm_per_μm": 0, "efficiency_of_an_ideal_solar_cell_0.5_μm_thick_by_direct_absorption_percent": 0.0}, "structure": {"cell": {"a": 5.708, "b": 11.815, "c": 8.127, "beta": 109.83}, "sites": [["Ca", "4e", 0.0469, 0.0898, 0.1883], ["Bi", "4e", 0.4597, 0.0917, 0.8295], ["V", "4e", 0.3296, 0.6449, 0.0231], ["O", "4e", 0.1863, 0.7267, 0.5012], ["O", "4e", 0.2548, 0.5595, 0.1745], ["O", "4e", 0.2738, 0.0232, 0.0139], ["O", "4e", 0.2574, 0.5759, 0.8257], ["O", "4e", 0.3657, 0.1764, 0.405]], "relaxed_in": "r²SCAN", "starting_structure": "a calculated one from the Alexandria database"}, "ground_state": {"method": "r²SCAN", "program": "dft", "energy_above_hull_meV_per_atom": 28, "magnetic_order": "none"}, "notes_on_the_results": {"notes": ["Every transition is moved up by 0.95 eV, which makes the least direct gap 4.52 eV, as in HSE06. That is also its band gap, to within 0.02 eV.", "The transition across r²SCAN's least direct gap, at a point near k = (0.1, 0, −0.41), is weak: its Kane energy 2|p|²/m is 0.50 eV, as a mean over polarisations. The first transition at that point whose mean Kane energy is 1 eV or more lies 1.02 eV higher. But absorption is strong just above that gap, so the transition across the least direct gap doesn't describe the edge.", "Some polarisation reaches 1 per μm at 4.52 eV, and at 4.63 eV all of them do, a spread of 0.11 eV. The first polarisation lies nearly perpendicular to the ab plane and the last at 8° from a, 89° apart.", "Up to 12 eV, the mean ε₂, smoothed by 0.1 eV, has peaks of 4.0 at 5.5 eV and 6.4 at 7.6 eV.", "Spin–orbit coupling, which is left out, narrows the least direct gap by 0.12 eV, and may move the onsets by as much.", "The remaining notes are on the crystal's structure and ground state.", "The crystal lies 28 meV per atom above another structure of this formula, a measured one (COD 2002619) in space group Pbca.", "The ground state's band edges weren't searched for again with spin–orbit coupling, so its gap with that may be too wide.", "Without spin–orbit coupling, a wide gap in r²SCAN of an oxide of Bi is typically within about 10% of the measured edge of absorption."]}, "run_times": {"this_property": ["HSE06 single point with band energies (32 atoms, 12 k-points, bands at 9 k-points): 39 s on 16 vCPUs (AMD EPYC).", "r²SCAN single point with independent-particle optics (32 atoms, 40 k-points, 282 bands, k·p interpolation between the k-points): 67 s on 16 vCPUs (AMD EPYC).", "r²SCAN single point with independent-particle optics (32 atoms, 40 k-points, 1 k-point for the optics, 99 empty bands): 28 s on 16 vCPUs (AMD EPYC).", "Together these used 36 vCPU-minutes."]}}